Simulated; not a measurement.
{"formula": "AcFeN2", "space_group": "P3_121", "property": "magnetic ordering temperature, exchange couplings and magnons", "method": {"name": "r²SCAN linear response, with a classical Monte Carlo", "program": "The DFT code and UppASD 6.0.2", "known_error": "On insulators it came within a fifth of the measured ordering temperature for 10 of 16 in our first test, but within a quarter for only 3 of 11 in a second, where it gave 0.5 to 5 times the measured one."}, "notes": ["The spins are turned slightly, with all the electrons free to relax, and the energy is mapped on E = −Σ J e·e over pairs of unit vectors, so a positive J favours parallel spins.", "The magnons are from linear spin-wave theory without anisotropy.", "The response is on a k-mesh of 75 points, with 252 empty bands and a smearing of 0.05 eV.", "The Curie–Weiss temperature is much rougher than an ordering temperature, and can have the wrong sign where couplings compete.", "A coupling's neighbours are the number of such pairs that an atom of its first site has, on average.", "With the same couplings, quantum spins S would have mean-field and Curie–Weiss temperatures (S + 1)/S times as large as these classical ones.", "For Cr, Mn, Fe and Ni, r²SCAN's couplings are about 1.1 to 1.7 times too strong (judging by Alaei et al., arXiv:2504.15764). Classical spins order too low, which partly hides that in the temperature.", "The values leave out spin–orbit coupling.", "The remaining notes are on the crystal's structure and ground state.", "r²SCAN can choose the wrong magnetic order, or give one to a crystal that really has none."], "caution": "The crystal's structure or ground state is in some doubt; see the notes after the results.", "structure": {"cell": {"a": 5.764, "c": 6.602}, "sites": [["Fe", "3a", 0.4225, 0, "1/3"], ["Ac", "3b", 0.3477, 0, "5/6"], ["N", "6c", 0.1332, 0.699, 0.4602]], "relaxed_in": "r²SCAN", "starting_structure": "a calculated one from the Alexandria database"}, "values": {"neel_temperature_K": 1530, "mean_field_temperature_K": 2270, "curie_weiss_temperature_K": -2000, "model_keeps_the_order": true, "magnon_bandwidth_meV": 316, "fastest_magnon_speed_km_per_s": 110, "mean_spins_with_what_they_induce_μB": {"Fe": 3.87}, "chief_couplings": [{"pair": "Fe–Fe", "distance_Å": 3.71, "neighbours": 4, "spins": "opposed", "J_meV": -134.7}, {"pair": "Fe–Fe", "distance_Å": 5.32, "neighbours": 4, "spins": "parallel", "J_meV": 3.3}, {"pair": "Fe–Fe", "distance_Å": 5.76, "neighbours": 4, "spins": "parallel", "J_meV": 2.0}, {"pair": "Fe–Fe", "distance_Å": 5.76, "neighbours": 2, "spins": "parallel", "J_meV": -1.5}, {"pair": "Fe–Fe", "distance_Å": 7.25, "neighbours": 2, "spins": "parallel", "J_meV": 7.2}]}, "ground_state": {"method": "r²SCAN", "program": "dft", "energy_above_hull_meV_per_atom": 0, "magnetic_order": "antiferromagnetic"}, "notes_on_the_results": {"notes": ["In this calculation it is an insulator.", "All of one atom's couplings add up to: Fe +587 meV. In such a sum each counts as positive where it favours this order. The model fades them out between 7 and 14 Å, and each sum is of the faded ones, though the chief couplings are given whole. In the model, parallel spins lie 552 meV per spin above this order, with the structure held.", "In the model this order is stable against every small turn, so no spiral, canting or other order lies lower.", "The remaining notes are on the crystal's structure and ground state.", "Without a U, the gap in r²SCAN of a compound with moments on an open d shell can be several times too narrow."]}, "run_times": {"this_property": ["r²SCAN single point (24 atoms, 50 k-points, spin-polarised, light settings): 57 s on 4 vCPUs (Intel Xeon).", "r²SCAN single point with exchange couplings (24 atoms, 75 k-points, spin-polarised): 12 min on 16 vCPUs (Intel Xeon).", "UppASD, classical Heisenberg Monte Carlo temperature scan with the model's ground state and spin waves (6 spins and 546 couplings per cell, supercells of some thousands of spins): 14 s on 16 vCPUs (Intel Xeon).", "Together these used 3.4 vCPU-hours."]}}